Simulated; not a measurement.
{"formula": "BaGa2As2", "space_group": "P2_1/c", "property": "point defect", "of": {"defect": "C on As's site", "site": ["As", "4e", 0.2351, 0.6805, 0.0488]}, "method": {"name": "HSE06 supercell at one k-point, with the atoms held where r²SCAN+rVV10 left them after a search in PBEsol, and corrected for its size", "program": "VASP 6.6.1, with our DFT code for the band gap and the permittivities, and pydefect 0.10.1 for the correction", "known_error": "Only two deep acceptors' levels were checked, which were 0.06 and 0.13 eV deeper than measured."}, "notes": ["Charges from +1 to −1 were calculated, in a supercell of 60 atoms whose images lie 9.9 Å apart. There, at one mean-value k-point, away from Γ, VASP relaxed eleven defect structures with PBEsol, and then, with r²SCAN+rVV10, the best at each charge that the defect held. A relaxation stops, often at its first step in the second functional, once it is predicted to gain under 4 meV more in the first or 8 meV in the second, and that gain is counted. One that runs out of steps may have up to 50 meV left. The size correction (after Kumagai and Oba) uses a static permittivity of 18 to 21 by axis. Of two sites it is on the one that is lowest at a charge of −1, by 0.01 eV in PBEsol. Its other charges were started only there, and on another site its levels may differ.", "Only the nearest neighbours are listed, so longer bonds may be left out.", "The remaining notes are on the crystal's structure and ground state.", "The gap in r²SCAN+rVV10 is typically 20 to 30% too narrow, by our tests."], "caution": "Some of these results are doubtful; see the notes after them.", "structure": {"cell": {"a": 7.475, "b": 9.888, "c": 7.627, "beta": 115.39}, "sites": [["Ba", "4e", 0.0867, 0.1009, 0.2808], ["Ga", "4e", 0.4378, 0.0137, 0.7593], ["Ga", "4e", 0.4446, 0.7101, 0.8691], ["As", "4e", 0.2351, 0.6805, 0.0488], ["As", "4e", 0.2881, 0.1106, 0.9695]], "relaxed_in": "r²SCAN+rVV10", "starting_structure": "a measured one from the Crystallography Open Database"}, "values": {"host_band_gap_eV": 1.73, "stable_charges": [0, -1], "transition_levels": [{"charges": "0/-1", "above_valence_band_eV": null, "below_conduction_band_eV": null}]}, "ground_state": {"method": "r²SCAN+rVV10", "program": "our DFT code", "energy_above_hull_meV_per_atom": 0, "magnetic_order": "none"}, "notes_on_the_results": {"notes": ["VASP then ran HSE06 on three of the defect's structures and on the perfect cell, with the atoms held. Those are the states that were stable in r²SCAN or might become so, and the hybrid hasn't tested any other charge. The valence-band top is the perfect cell's highest level, moved by r²SCAN's step from its k-point to the true top, and the gap of 1.7 eV is HSE06's by our DFT code.", "A carrier is widely spread in the hybrid. In so small a cell its exchange with itself and the size correction then make its level too deep, so that isn't settled. In our tests such acceptors came out 0.15 to 0.35 eV deeper than measured.", "As the Fermi level rises through the gap, the defect's charge goes from 0 to −1. (0/−1) isn't settled, and came out 0.16 eV above the valence-band top and 1.58 eV below the conduction-band bottom. No positive state was found to be stable in the gap (though the crossing (+1/0) lies only 0.22 eV inside the valence band).", "Counting from the valence-band top, the study from r²SCAN+rVV10's energies, in the same gap, has (0/−1) not settled.", "At a charge of −1, it has 3 Ga at 2.08 Å, where As had 3 Ga at 2.50 to 2.54 Å. At a charge of 0, with one unpaired electron, it has 3 Ga at 2.09 Å, where As had 3 Ga at 2.50 to 2.54 Å, and lies 0.3 Å off the site.", "At a charge of 0 a carrier has a wide orbital, which in so small a cell gains up to 0.09 eV too much by exchange with itself, so it may be bound that much less. At a charge of 0 the structure wasn't relaxed in the hybrid, and may spread the hole too far in so polar a crystal, so its level may be deeper.", "The remaining notes are on the crystal's structure and ground state.", "Learned potentials relaxed some other structures of this formula and put them higher, and DFT didn't calculate them, so one may still be lower."]}, "run_times": {"this_property": ["Our DFT code, r²SCAN single point, 2 runs (20 atoms): 14 s (3×3×3 k-mesh) and 37 s (90 k-points) on 4 vCPUs.", "Our DFT code, r²SCAN single point with band energies, 4 runs (20 atoms): from 20 s (3×3×3 k-mesh, bands at 26 k-points) to 63 s (3×3×3 k-mesh, bands at 44 k-points) on 4 vCPUs, summing to 2.4 min.", "Our DFT code, r²SCAN single point with band energies, 2 runs (20 atoms, 3×3×3 k-mesh): 9 s (bands at 17 k-points) and 13 s (bands at 44 k-points) on 16 vCPUs (AMD EPYC).", "Our DFT code, HSE06 single point with band energies (20 atoms, 3×3×3 k-mesh, bands at 4 k-points): 3.0 min on 32 vCPUs (AMD EPYC).", "Our DFT code, r²SCAN DFPT Γ-point phonons, permittivity and Born charges with their ground state (20 atoms, 45 k-points, 144-point k-mesh for the density and further k-points of its own for the field's response): 14 s on one H100 GPU.", "pydefect, finite-size charge corrections, 12 runs: 2 to 3 s each on 4 vCPUs (AMD EPYC), summing to 34 s.", "Its runs, timed or not, include those on the perfect crystal, and the semilocal search for the defect's structures."]}}